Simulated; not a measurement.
{"formula": "CaWN3", "space_group": "C2/m", "property": "spin–orbit splittings at the band edges", "method": {"name": "r²SCAN with spin–orbit coupling", "program": "dft", "known_error": "In our tests on 11 semiconductors with no atom heavier than tellurium, r²SCAN's split-off energies were typically 5% under the measured ones (in Carrier and Wei, arXiv:cond-mat/0403409), while its gaps are usually too narrow, and its spin splittings have had only one test against measurement (Sakano et al., arXiv:1205.3005)."}, "notes": ["The bands, and so the gap, were made self-consistent with spin–orbit coupling, with no atom moved.", "The crystal has an inversion, which with time reversal keeps every level twofold, so no band's spins are split.", "Coordinates of k are in the reciprocal axes of the conventional cell.", "The remaining notes are on the crystal's structure and ground state.", "The gap in r²SCAN is typically 20 to 30% too narrow, by our tests."], "values": {"r²SCAN_gap_without_the_coupling_eV": 1.7, "r²SCAN_gap_with_the_coupling_eV": 1.7, "valence_top_at": "near k = (0.5, 0.36, −0.5)", "conduction_bottom_at": "zone-boundary point k = (0.5, 0.5, 0)", "valence_spin_splitting_meV": 0, "valence_spin_splitting_coefficient_α_eV_Å": 0, "conduction_spin_splitting_meV": 0, "conduction_spin_splitting_coefficient_α_eV_Å": 0}, "structure": {"cell": {"a": 12.106, "b": 3.712, "c": 6.383, "beta": 103.8}, "sites": [["Ca", "4i", 0.1237, 0, 0.3334], ["W", "4i", 0.3516, 0, 0.1374], ["N", "4i", 0.178, 0, 0.981], ["N", "4i", 0.3449, 0, 0.4119], ["N", "4i", 0.4914, 0, 0.8851]], "relaxed_in": "r²SCAN", "starting_structure": "a calculated one from the Open Quantum Materials Database"}, "ground_state": {"method": "r²SCAN", "program": "dft", "energy_above_hull_meV_per_atom": 72, "magnetic_order": "none"}, "notes_on_the_results": {"notes": ["Without the coupling, neither edge is a threefold level that lies clear of the other bands, so no split-off energy is given."]}, "run_times": {"this_property": ["r²SCAN+SOC single point with band energies (10 atoms, 72 k-points, with a search for the band edges over many further k-points): 8 s on 16 vCPUs (AMD EPYC)."]}}